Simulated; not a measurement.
{"material": "amorphous Al₀.₉Si₀.₁O₁.₅₅ on Si", "family": "amorphous insulators on silicon, germanium and other cubic channels", "design": {"channel": "Si", "host": "Al", "guest": "Si", "share": 0.1, "nitrogen": 0}, "what": "one periodic stack of amorphous Al₀.₉Si₀.₁O₁.₅₅ and Si(001), with two interfaces", "formula": "Al48O98Si93", "method": "A stack is periodic, with two abrupt interfaces on Si(001), and has no native oxide, interlayer, hydrogen or fixed charge. The insulator has just enough extra anions to take the electrons of the faces' cut bonds. The insulator was melted and quenched between the faces by the learned potential PET-MAD, with every mass set to 25 u, under restraints that keep the channel whole, its back bonds free of anions, the anions apart and the film unpolarised. Then r²SCAN relaxed it for up to about eight steps at one k-point, with the channel's inner planes held, and lined up the two sides by the potentials at their atoms. The insulator's edges are medians over 6 cells of the glass alone, which PET-MAD quenched and r²SCAN relaxed. They are from PBE0 with 1/ε∞ of exact exchange, in one snapshot of PET-MAD's zero-point and 300 K vibrations. The channel's edges are HSE06's at r²SCAN's lattice, with the valence edge raised as spin–orbit coupling raises r²SCAN's. The code is our DFT code, but for the channel's lattice and spin–orbit shift and the glass's ε∞, which are VASP's.", "check_against_measurements": {"summary": "This method failed its check, against internal photoemission from one group on 12 channels and photoemission from seven groups on silicon. Between channels, a change in the insulator's conduction edge over the channel's valence edge was 0.68 eV off (root mean square), where 0.5 was allowed and predicting no change gives 0.70. A change of insulator was 0.69 eV off for electrons, against 0.64, and 0.87 for holes, against 0.92. Without silica, both were about twice as far off as predicting no change. Against internal photoemission, the conduction edges of insulators other than silica lay 0.5 eV too low on silicon, on average, and 0.5 eV too high on germanium. Barriers for holes were 0.7 eV too high on average, and Al₂O₃'s and HfO₂'s on silicon 0.9 to 2.3 eV too high. Nine of the alloy channels weren't compared, SiGe among them. The channel's gap, which the barrier for electrons subtracts, is unchecked, as are the density, the permittivity and the bonds.", "properties": {}}, "caveats": ["The potential feels no long-range field, and it sets where the ions near the interface end up, and so the interface's dipole. Melting eight pairs again in r²SCAN moved their mean barriers by up to 0.7 eV, and the standard errors leave that out.", "A stack has a gap if r²SCAN gives it over 0.3 eV at its one k-point. The others are averaged in, and the mean is unsound if they are the majority.", "By our own rule, a cell is partly crystallised if its cations' strongest Bragg peak is over half a perfect crystal's. Glassy ones have 0.15 to 0.4 of it, and some lie between.", "The hybrid's gaps of these glasses can miss those of real films by about 2 eV either way. Silica's is 9.9 eV against a measured 8.9 (Afanas'ev and Stesmans, 2000)."], "why_null": "On silicon, melts by this potential put the conduction edges of Al₂O₃, AlN and ZrO₂ 0.9 to 1.7 eV below those from internal photoemission, so such melts' barriers are left null where the cations are mostly Al or mostly Zr.", "against_photoemission": "This very pair wasn't compared. In the check's Al₂O₃ on Si, the insulator's conduction edge over the channel's valence edge is 1.37 eV below the median of 4 series of measurements (whose values span 0.6 eV), and the barrier for holes is 1.87 eV above the median of 6 series of measurements (whose values span 1.0 eV). This design may miss by another amount.", "this_stack": {"electron_barrier_ev": null, "hole_barrier_ev": null, "r2scan_gap_at_one_k_point_ev": 1.263}, "mean_of_all_stacks": {"electron_barrier_ev": null, "hole_barrier_ev": null, "percent_with_a_gap": 100.0}, "partly_crystallised": false, "strongest_bragg_peak_of_the_cations": 0.186, "mean_atom_of_the_channel_faces": {"bonds_to_insulator_anions": 2.0, "bonds_to_insulator_cations": 0.0, "bonds_along_the_face": 0.0, "share_with_under_four_bonds": 0.0}, "largest_force_left_ev_angstrom": 0.09, "quench_ps": 14.1, "structure_from_learned_potential": {"lattice_angstrom": [[10.88, 0.0, 0.0], [0.0, 10.88, 0.0], [0.0, 0.0, 30.926]], "sites_fractional": [["Si", 0.0341, 0.0345, 0.4404], ["Si", 0.2389, 0.2447, 0.4376], ["Si", 0.0482, 0.5178, 0.4424], ["Si", 0.2437, 0.7393, 0.4389], ["Si", 0.5442, 0.0242, 0.4374], ["Si", 0.7311, 0.2485, 0.4431], ["Si", 0.5181, 0.5426, 0.4414], ["Si", 0.7361, 0.7426, 0.4381], ["Si", 0.135, 0.3811, 0.3918], ["Si", 0.3842, 0.1272, 0.3991], ["Si", 0.1318, 0.8846, 0.3973], ["Si", 0.3812, 0.6363, 0.3933], ["Si", 0.6203, 0.3845, 0.3993], ["Si", 0.8796, 0.1381, 0.3996], ["Si", 0.64, 0.8834, 0.3917], ["Si", 0.8876, 0.6246, 0.4022], ["Si", 0.0017, 0.2556, 0.3519], ["Si", 0.2586, 0.0042, 0.3528], ["Si", 0.0031, 0.7527, 0.3544], ["Si", 0.2584, 0.5069, 0.35], ["Si", 0.5017, 0.2554, 0.3533], ["Si", 0.7636, 0.011, 0.3512], ["Si", 0.5067, 0.7595, 0.3504], ["Si", 0.7555, 0.5033, 0.3551], ["Si", 0.125, 0.125, 0.3078], ["Si", 0.375, 0.375, 0.3078], ["Si", 0.125, 0.625, 0.3078], ["Si", 0.375, 0.875, 0.3078], ["Si", 0.625, 0.125, 0.3078], ["Si", 0.875, 0.375, 0.3078], ["Si", 0.625, 0.625, 0.3078], ["Si", 0.875, 0.875, 0.3078], ["Si", 0.0, 0.0, 0.2638], ["Si", 0.25, 0.25, 0.2638], ["Si", 0.0, 0.5, 0.2638], ["Si", 0.25, 0.75, 0.2638], ["Si", 0.5, 0.0, 0.2638], ["Si", 0.75, 0.25, 0.2638], ["Si", 0.5, 0.5, 0.2638], ["Si", 0.75, 0.75, 0.2638], ["Si", 0.125, 0.375, 0.2199], ["Si", 0.375, 0.125, 0.2199], ["Si", 0.125, 0.875, 0.2199], ["Si", 0.375, 0.625, 0.2199], ["Si", 0.625, 0.375, 0.2199], ["Si", 0.875, 0.125, 0.2199], ["Si", 0.625, 0.875, 0.2199], ["Si", 0.875, 0.625, 0.2199], ["Si", 0.0, 0.25, 0.1759], ["Si", 0.25, 0.0, 0.1759], ["Si", 0.0, 0.75, 0.1759], ["Si", 0.25, 0.5, 0.1759], ["Si", 0.5, 0.25, 0.1759], ["Si", 0.75, 0.0, 0.1759], ["Si", 0.5, 0.75, 0.1759], ["Si", 0.75, 0.5, 0.1759], ["Si", 0.125, 0.125, 0.1319], ["Si", 0.375, 0.375, 0.1319], ["Si", 0.125, 0.625, 0.1319], ["Si", 0.375, 0.875, 0.1319], ["Si", 0.625, 0.125, 0.1319], ["Si", 0.875, 0.375, 0.1319], ["Si", 0.625, 0.625, 0.1319], ["Si", 0.875, 0.875, 0.1319], ["Si", 0.0018, 0.003, 0.0862], ["Si", 0.2437, 0.2471, 0.0843], ["Si", 0.0023, 0.5007, 0.0876], ["Si", 0.2482, 0.7532, 0.0858], ["Si", 0.4958, 0.9982, 0.0851], ["Si", 0.7468, 0.2473, 0.0895], ["Si", 0.4997, 0.4953, 0.0882], ["Si", 0.752, 0.7496, 0.0884], ["Si", 0.1115, 0.3747, 0.0392], ["Si", 0.3622, 0.1121, 0.0387], ["Si", 0.121, 0.8749, 0.0398], ["Si", 0.3747, 0.6206, 0.0444], ["Si", 0.6128, 0.3548, 0.0445], ["Si", 0.8691, 0.1301, 0.0441], ["Si", 0.6237, 0.8665, 0.043], ["Si", 0.8804, 0.6275, 0.044], ["Si", 0.9413, 0.2888, 0.9964], ["Si", 0.2489, 0.9788, 0.9884], ["Si", 0.9746, 0.7735, 0.995], ["Si", 0.2673, 0.4807, 0.0009], ["Si", 0.4623, 0.256, 0.9942], ["Si", 0.7645, 0.9822, 0.0026], ["Si", 0.5389, 0.6977, 0.0033], ["Si", 0.7468, 0.4892, 0.0118], ["O", 0.7597, 0.4414, 0.7636], ["O", 0.1313, 0.3374, 0.808], ["O", 0.7901, 0.6622, 0.9285], ["O", 0.4511, 0.539, 0.4886], ["Al", 0.7287, 0.7931, 0.618], ["Al", 0.7975, 0.0703, 0.9118], ["Al", 0.8148, 0.4175, 0.5282], ["O", 0.5193, 0.528, 0.8115], ["O", 0.9381, 0.0507, 0.6855], ["O", 0.1116, 0.2985, 0.7165], ["Si", 0.6741, 0.7724, 0.7274], ["Al", 0.1218, 0.9779, 0.7681], ["O", 0.0301, 0.8487, 0.7712], ["Al", 0.0278, 0.2179, 0.8203], ["O", 0.72, 0.0107, 0.8639], ["O", 0.0039, 0.9672, 0.4854], ["O", 0.1817, 0.0522, 0.9486], ["O", 0.7244, 0.1526, 0.783], ["Si", 0.456, 0.7905, 0.5954], ["Si", 0.5784, 0.96, 0.8559], ["O", 0.6419, 0.6838, 0.8646], ["O", 0.0047, 0.2889, 0.6344], ["Al", 0.8327, 0.3401, 0.6119], ["O", 0.3429, 0.8611, 0.62], ["Al", 0.3494, 0.6257, 0.5174], ["O", 0.9732, 0.8081, 0.5561], ["O", 0.7167, 0.0459, 0.959], ["Al", 0.0165, 0.7689, 0.6119], ["O", 0.9401, 0.998, 0.9118], ["O", 0.7832, 0.1822, 0.6193], ["O", 0.8679, 0.6956, 0.6201], ["O", 0.7168, 0.7912, 0.5609], ["O", 0.8392, 0.5731, 0.5228], ["O", 0.6391, 0.5811, 0.9881], ["O", 0.2378, 0.5244, 0.5432], ["Al", 0.7895, 0.0801, 0.6653], ["O", 0.4356, 0.2903, 0.566], ["O", 0.6297, 0.6411, 0.4488], ["O", 0.358, 0.3379, 0.7061], ["O", 0.0285, 0.7577, 0.9463], ["O", 0.9284, 0.7558, 0.8566], ["O", 0.3766, 0.3821, 0.88], ["Al", 0.0864, 0.1576, 0.922], ["Al", 0.387, 0.0988, 0.8061], ["Al", 0.2376, 0.4386, 0.9071], ["O", 0.6099, 0.469, 0.906], ["O", 0.522, 0.9341, 0.4804], ["Al", 0.2251, 0.3392, 0.756], ["O", 0.9826, 0.5642, 0.7982], ["Al", 0.1354, 0.6531, 0.6778], ["Al", 0.555, 0.3531, 0.5916], ["O", 0.3157, 0.772, 0.4882], ["O", 0.1477, 0.018, 0.7139], ["Al", 0.5161, 0.4352, 0.8581], ["O", 0.7031, 0.3898, 0.5755], ["O", 0.1453, 0.8622, 0.8763], ["O", 0.5198, 0.7188, 0.9501], ["Al", 0.1736, 0.3931, 0.515], ["Al", 0.1281, 0.4978, 0.8156], ["Al", 0.7405, 0.2746, 0.7424], ["O", 0.3461, 0.0824, 0.5137], ["Al", 0.8636, 0.4507, 0.8063], ["Al", 0.2627, 0.6578, 0.7695], ["O", 0.6258, 0.3257, 0.8421], ["O", 0.5705, 0.7579, 0.6244], ["O", 0.7787, 0.9506, 0.6274], ["O", 0.1666, 0.5411, 0.87], ["Al", 0.374, 0.9281, 0.512], ["O", 0.3346, 0.8759, 0.9659], ["O", 0.2508, 0.9914, 0.8029], ["Al", 0.9943, 0.852, 0.9023], ["Al", 0.0532, 0.9382, 0.6786], ["O", 0.3402, 0.2407, 0.7798], ["O", 0.3099, 0.5143, 0.6479], ["O", 0.2057, 0.9143, 0.5497], ["O", 0.1321, 0.1444, 0.4513], ["O", 0.2014, 0.2818, 0.9174], ["Al", 0.6452, 0.8986, 0.523], ["O", 0.8943, 0.3008, 0.8209], ["O", 0.0198, 0.5419, 0.6892], ["O", 0.4845, 0.0825, 0.753], ["O", 0.14, 0.6585, 0.6182], ["O", 0.3879, 0.6652, 0.5741], ["O", 0.9751, 0.078, 0.5687], ["O", 0.8652, 0.8755, 0.9915], ["Al", 0.6361, 0.6232, 0.9255], ["Al", 0.8388, 0.7266, 0.5316], ["Al", 0.4308, 0.7035, 0.7191], ["O", 0.7713, 0.2208, 0.8905], ["Al", 0.2642, 0.5735, 0.5977], ["O", 0.0279, 0.7787, 0.6755], ["O", 0.3732, 0.3766, 0.9928], ["Al", 0.034, 0.2338, 0.5815], ["O", 0.4084, 0.7132, 0.7762], ["Si", 0.239, 0.955, 0.6], ["O", 0.7746, 0.324, 0.4848], ["O", 0.1498, 0.6293, 0.4549], ["Al", 0.9853, 0.3746, 0.6835], ["O", 0.5415, 0.8052, 0.706], ["O", 0.2331, 0.5014, 0.7698], ["O", 0.6483, 0.6679, 0.7662], ["O", 0.921, 0.3377, 0.5619], ["O", 0.1048, 0.9225, 0.6229], ["Al", 0.0166, 0.1607, 0.7217], ["O", 0.1691, 0.6952, 0.8132], ["O", 0.9709, 0.2284, 0.9501], ["O", 0.2606, 0.696, 0.7125], ["O", 0.8376, 0.4459, 0.6557], ["O", 0.4814, 0.547, 0.7115], ["Al", 0.6009, 0.4964, 0.7604], ["O", 0.5082, 0.9325, 0.8995], ["Al", 0.2004, 0.0105, 0.8581], ["O", 0.0312, 0.1134, 0.7768], ["O", 0.0409, 0.4404, 0.4874], ["O", 0.5241, 0.4003, 0.6435], ["O", 0.7659, 0.8097, 0.4853], ["Al", 0.3548, 0.2267, 0.9034], ["O", 0.2334, 0.529, 0.9529], ["Al", 0.2134, 0.7074, 0.8693], ["O", 0.5578, 0.8659, 0.817], ["O", 0.8889, 0.2721, 0.7166], ["O", 0.8368, 0.3964, 0.9825], ["Al", 0.8032, 0.6596, 0.8737], ["O", 0.3263, 0.1104, 0.8653], ["O", 0.6872, 0.1335, 0.7038], ["Al", 0.8095, 0.0587, 0.5812], ["O", 0.3621, 0.7228, 0.8828], ["O", 0.5813, 0.3355, 0.7413], ["Al", 0.6865, 0.1729, 0.8385], ["Al", 0.645, 0.0412, 0.7497], ["O", 0.7157, 0.0324, 0.539], ["O", 0.5339, 0.0952, 0.8349], ["O", 0.4855, 0.8706, 0.552], ["Al", 0.8683, 0.6022, 0.6683], ["O", 0.7256, 0.903, 0.7434], ["O", 0.274, 0.0962, 0.602], ["Al", 0.42, 0.8206, 0.9227], ["Al", 0.4546, 0.2387, 0.7382], ["Al", 0.5478, 0.7019, 0.8149], ["O", 0.0819, 0.1244, 0.8638], ["Si", 0.4196, 0.4467, 0.676], ["Al", 0.7341, 0.3771, 0.8837], ["O", 0.6371, 0.1333, 0.4532], ["O", 0.2776, 0.3287, 0.4785], ["O", 0.8185, 0.5008, 0.8586], ["O", 0.7608, 0.7011, 0.6925], ["Al", 0.3196, 0.1859, 0.5553], ["Al", 0.0433, 0.9488, 0.5383], ["O", 0.4647, 0.2106, 0.944], ["O", 0.1704, 0.2716, 0.5537], ["Al", 0.0062, 0.7309, 0.8063]]}, "structure_after_r2scan": {"lattice_angstrom": [[10.88, 0.0, 0.0], [0.0, 10.88, 0.0], [0.0, 0.0, 30.926]], "sites_fractional": [["Si", 0.0282, 0.0307, 0.4403], ["Si", 0.2339, 0.239, 0.4382], ["Si", 0.0444, 0.5141, 0.4423], ["Si", 0.2385, 0.7353, 0.4383], ["Si", 0.5421, 0.0212, 0.4366], ["Si", 0.7268, 0.2451, 0.4425], ["Si", 0.5124, 0.5403, 0.4411], ["Si", 0.731, 0.738, 0.4378], ["Si", 0.1329, 0.3777, 0.3923], ["Si", 0.3807, 0.1243, 0.3996], ["Si", 0.1282, 0.8829, 0.3975], ["Si", 0.3775, 0.6344, 0.393], ["Si", 0.6165, 0.3827, 0.3996], ["Si", 0.8762, 0.1361, 0.3999], ["Si", 0.638, 0.8806, 0.3913], ["Si", 0.8846, 0.6223, 0.4026], ["Si", 0.9997, 0.253, 0.3518], ["Si", 0.2563, 0.0022, 0.3527], ["Si", 0.0012, 0.7501, 0.3543], ["Si", 0.2554, 0.504, 0.35], ["Si", 0.4997, 0.253, 0.3533], ["Si", 0.7619, 0.0094, 0.351], ["Si", 0.5044, 0.7572, 0.3502], ["Si", 0.7526, 0.5014, 0.355], ["Si", 0.125, 0.125, 0.3078], ["Si", 0.375, 0.375, 0.3078], ["Si", 0.125, 0.625, 0.3078], ["Si", 0.375, 0.875, 0.3078], ["Si", 0.625, 0.125, 0.3078], ["Si", 0.875, 0.375, 0.3078], ["Si", 0.625, 0.625, 0.3078], ["Si", 0.875, 0.875, 0.3078], ["Si", 0.0, 0.0, 0.2638], ["Si", 0.25, 0.25, 0.2638], ["Si", 0.0, 0.5, 0.2638], ["Si", 0.25, 0.75, 0.2638], ["Si", 0.5, 0.0, 0.2638], ["Si", 0.75, 0.25, 0.2638], ["Si", 0.5, 0.5, 0.2638], ["Si", 0.75, 0.75, 0.2638], ["Si", 0.125, 0.375, 0.2199], ["Si", 0.375, 0.125, 0.2199], ["Si", 0.125, 0.875, 0.2199], ["Si", 0.375, 0.625, 0.2199], ["Si", 0.625, 0.375, 0.2199], ["Si", 0.875, 0.125, 0.2199], ["Si", 0.625, 0.875, 0.2199], ["Si", 0.875, 0.625, 0.2199], ["Si", 0.0, 0.25, 0.1759], ["Si", 0.25, 0.0, 0.1759], ["Si", 0.0, 0.75, 0.1759], ["Si", 0.25, 0.5, 0.1759], ["Si", 0.5, 0.25, 0.1759], ["Si", 0.75, 0.0, 0.1759], ["Si", 0.5, 0.75, 0.1759], ["Si", 0.75, 0.5, 0.1759], ["Si", 0.125, 0.125, 0.1319], ["Si", 0.375, 0.375, 0.1319], ["Si", 0.125, 0.625, 0.1319], ["Si", 0.375, 0.875, 0.1319], ["Si", 0.625, 0.125, 0.1319], ["Si", 0.875, 0.375, 0.1319], ["Si", 0.625, 0.625, 0.1319], ["Si", 0.875, 0.875, 0.1319], ["Si", 0.0016, 0.0027, 0.0866], ["Si", 0.2441, 0.2463, 0.0845], ["Si", 0.0026, 0.5, 0.088], ["Si", 0.2484, 0.7536, 0.0864], ["Si", 0.4956, 0.9975, 0.0856], ["Si", 0.7462, 0.2472, 0.0896], ["Si", 0.4995, 0.4949, 0.0887], ["Si", 0.7516, 0.7496, 0.0888], ["Si", 0.1117, 0.3735, 0.0396], ["Si", 0.362, 0.1104, 0.0387], ["Si", 0.1202, 0.874, 0.0402], ["Si", 0.3735, 0.6203, 0.0451], ["Si", 0.6105, 0.3537, 0.045], ["Si", 0.8675, 0.128, 0.0447], ["Si", 0.6221, 0.8653, 0.0434], ["Si", 0.8799, 0.627, 0.0451], ["Si", 0.9407, 0.2866, 0.998], ["Si", 0.2463, 0.9779, 0.9893], ["Si", 0.9735, 0.7715, 0.9967], ["Si", 0.2672, 0.4806, 0.0019], ["Si", 0.4612, 0.2558, 0.9953], ["Si", 0.763, 0.9794, 0.0035], ["Si", 0.538, 0.696, 0.0046], ["Si", 0.7467, 0.4877, 0.0143], ["O", 0.7503, 0.4345, 0.7642], ["O", 0.1203, 0.3316, 0.8093], ["O", 0.7851, 0.6591, 0.9282], ["O", 0.4438, 0.5343, 0.4883], ["Al", 0.7187, 0.7858, 0.6178], ["Al", 0.7896, 0.0617, 0.9119], ["Al", 0.807, 0.4094, 0.5288], ["O", 0.5123, 0.5221, 0.812], ["O", 0.9269, 0.0435, 0.6869], ["O", 0.101, 0.2909, 0.7179], ["Si", 0.6636, 0.7655, 0.7274], ["Al", 0.1116, 0.9722, 0.7702], ["O", 0.0217, 0.8419, 0.7724], ["Al", 0.0179, 0.2114, 0.8225], ["O", 0.7099, 0.0056, 0.8637], ["O", 0.9942, 0.963, 0.4852], ["O", 0.179, 0.0509, 0.9489], ["O", 0.7133, 0.146, 0.7834], ["Si", 0.4465, 0.7859, 0.5947], ["Si", 0.5686, 0.9549, 0.8559], ["O", 0.6348, 0.6779, 0.8642], ["O", 0.9942, 0.2809, 0.6354], ["Al", 0.8231, 0.3319, 0.6126], ["O", 0.3347, 0.8577, 0.6195], ["Al", 0.3399, 0.6195, 0.5168], ["O", 0.9616, 0.8025, 0.557], ["O", 0.712, 0.0409, 0.9598], ["Al", 0.0067, 0.7628, 0.6123], ["O", 0.927, 0.9841, 0.9101], ["O", 0.7729, 0.1741, 0.6204], ["O", 0.8585, 0.6888, 0.6211], ["O", 0.7077, 0.7833, 0.5611], ["O", 0.8304, 0.5652, 0.5251], ["O", 0.6394, 0.5808, 0.9896], ["O", 0.2303, 0.5175, 0.5436], ["Al", 0.7784, 0.0716, 0.6661], ["O", 0.4261, 0.2792, 0.5675], ["O", 0.6239, 0.6385, 0.4499], ["O", 0.3488, 0.3301, 0.7058], ["O", 0.0254, 0.7502, 0.9477], ["O", 0.9229, 0.7458, 0.8571], ["O", 0.3741, 0.3808, 0.8814], ["Al", 0.0885, 0.1635, 0.9242], ["Al", 0.376, 0.0951, 0.8076], ["Al", 0.2378, 0.4397, 0.9088], ["O", 0.6071, 0.4644, 0.9072], ["O", 0.5188, 0.9309, 0.4798], ["Al", 0.2129, 0.333, 0.7573], ["O", 0.975, 0.5566, 0.7985], ["Al", 0.1235, 0.6469, 0.6784], ["Al", 0.5465, 0.343, 0.5919], ["O", 0.3104, 0.7683, 0.488], ["O", 0.1355, 0.0127, 0.716], ["Al", 0.5128, 0.4324, 0.8592], ["O", 0.6939, 0.3812, 0.576], ["O", 0.1387, 0.8566, 0.8774], ["O", 0.5161, 0.7147, 0.951], ["Al", 0.1653, 0.3867, 0.5152], ["Al", 0.1205, 0.4918, 0.8171], ["Al", 0.7293, 0.2671, 0.7429], ["O", 0.3346, 0.0721, 0.5146], ["Al", 0.8556, 0.4429, 0.8065], ["Al", 0.2541, 0.6508, 0.7699], ["O", 0.6193, 0.3202, 0.8434], ["O", 0.5602, 0.7518, 0.6242], ["O", 0.7685, 0.9426, 0.6282], ["O", 0.1612, 0.5363, 0.8711], ["Al", 0.3729, 0.9213, 0.5101], ["O", 0.3301, 0.8732, 0.9666], ["O", 0.2397, 0.9893, 0.8054], ["Al", 0.9865, 0.8413, 0.9034], ["Al", 0.0428, 0.9309, 0.6803], ["O", 0.3291, 0.2359, 0.7805], ["O", 0.3062, 0.5082, 0.6473], ["O", 0.1897, 0.9052, 0.5508], ["O", 0.1262, 0.1402, 0.4525], ["O", 0.2014, 0.2837, 0.9197], ["Al", 0.6397, 0.8915, 0.5225], ["O", 0.8837, 0.2933, 0.8219], ["O", 0.0095, 0.5337, 0.6894], ["O", 0.4727, 0.0772, 0.7538], ["O", 0.131, 0.6522, 0.6192], ["O", 0.3774, 0.6615, 0.5737], ["O", 0.9657, 0.0708, 0.5698], ["O", 0.8652, 0.8744, 0.992], ["Al", 0.6321, 0.6177, 0.9274], ["Al", 0.8298, 0.7192, 0.5319], ["Al", 0.4211, 0.6939, 0.7189], ["O", 0.7633, 0.2131, 0.8914], ["Al", 0.2558, 0.5687, 0.5978], ["O", 0.0169, 0.7716, 0.677], ["O", 0.3724, 0.3768, 0.992], ["Al", 0.0258, 0.226, 0.5825], ["O", 0.4002, 0.7046, 0.7762], ["Si", 0.2268, 0.9483, 0.5999], ["O", 0.7685, 0.3177, 0.4853], ["O", 0.147, 0.6246, 0.456], ["Al", 0.9744, 0.3668, 0.6843], ["O", 0.5308, 0.7968, 0.7061], ["O", 0.2237, 0.4945, 0.7708], ["O", 0.6394, 0.6618, 0.7664], ["O", 0.9119, 0.3291, 0.5629], ["O", 0.096, 0.9148, 0.6251], ["Al", 0.0065, 0.1528, 0.7231], ["O", 0.1614, 0.6881, 0.814], ["O", 0.9678, 0.2267, 0.9512], ["O", 0.2507, 0.6864, 0.7128], ["O", 0.8268, 0.4379, 0.6563], ["O", 0.4734, 0.538, 0.7115], ["Al", 0.5922, 0.4896, 0.7609], ["O", 0.4999, 0.9265, 0.8996], ["Al", 0.1926, 0.0079, 0.8615], ["O", 0.0207, 0.1072, 0.7789], ["O", 0.0341, 0.4363, 0.4874], ["O", 0.5184, 0.388, 0.6444], ["O", 0.76, 0.8037, 0.4857], ["Al", 0.3532, 0.2255, 0.905], ["O", 0.2335, 0.5317, 0.954], ["Al", 0.207, 0.703, 0.8702], ["O", 0.5474, 0.8605, 0.817], ["O", 0.8786, 0.265, 0.718], ["O", 0.8374, 0.3956, 0.9848], ["Al", 0.7953, 0.6526, 0.8735], ["O", 0.3189, 0.1094, 0.867], ["O", 0.6755, 0.127, 0.7042], ["Al", 0.8008, 0.0521, 0.582], ["O", 0.3563, 0.7168, 0.8835], ["O", 0.5706, 0.3286, 0.7426], ["Al", 0.6786, 0.1669, 0.8392], ["Al", 0.6331, 0.0349, 0.7502], ["O", 0.7071, 0.0248, 0.5401], ["O", 0.5242, 0.0904, 0.8352], ["O", 0.4789, 0.8642, 0.5513], ["Al", 0.8575, 0.594, 0.6687], ["O", 0.7138, 0.8968, 0.7432], ["O", 0.2604, 0.0898, 0.6019], ["Al", 0.4137, 0.8147, 0.9238], ["Al", 0.443, 0.2325, 0.7388], ["Al", 0.5398, 0.6964, 0.815], ["O", 0.0757, 0.1242, 0.8669], ["Si", 0.4125, 0.4377, 0.6758], ["Al", 0.7291, 0.3697, 0.8845], ["O", 0.6329, 0.1301, 0.4537], ["O", 0.2714, 0.3204, 0.4801], ["O", 0.8118, 0.4937, 0.8588], ["O", 0.7506, 0.693, 0.6931], ["Al", 0.3081, 0.1783, 0.5552], ["Al", 0.0321, 0.9424, 0.538], ["O", 0.4643, 0.2084, 0.945], ["O", 0.1603, 0.2659, 0.5543], ["Al", 0.9985, 0.7225, 0.8068]]}, "definitions": "The barrier for holes is the channel's valence edge less the insulator's, and that for electrons is the insulator's conduction edge less the channel's. By our own rule, the glass's valence edge passes over one filled level for every 20 anions, which in oxides usually puts it 0.2 to 0.7 eV under the highest, and with nitrogen can put it further. Its conduction edge passes over up to as many empty levels that are spread over fewer than ten atoms.", "run_times": ["r²SCAN and HSE06 on the channel's crystal in our DFT code (8 atoms): 26 s on 16 vCPUs (Intel Xeon).", "melt, quench and vibrations of the glass with PET-MAD, 6 runs (125 atoms): 2,697 to 4,099 s each on 4 vCPUs (AMD EPYC).", "r²SCAN relaxation of the glass in our DFT code, 6 runs (125 atoms): 99 to 333 s each on 16 vCPUs (AMD EPYC, Intel Xeon).", "levels of the glass in our DFT code, once with HSE06 and twice with dielectric-dependent PBE0, 6 runs (125 atoms): 133 to 356 s each on 16 vCPUs (AMD EPYC, Intel Xeon).", "melt and quench of the insulator on the channel with PET-MAD, 10 runs (239 atoms): 725 to 1,711 s each on 16 vCPUs (AMD EPYC, Intel Xeon).", "r²SCAN relaxation of the stack in our DFT code, 10 runs (239 atoms): 59 to 265 s each on 16 vCPUs (AMD EPYC, Intel Xeon)."]}